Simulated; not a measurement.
{"formula": "ScTaAg", "space_group": "P4/nmm", "property": "electric field gradients and quadrupole couplings", "method": {"name": "r²SCAN", "program": "dft", "known_error": "In our tests on 74 crystals, 83 quadrupole couplings of various elements lay typically 10% from the measured ones, and within 25% four times in five, though small ones can be far off."}, "notes": ["The gradients are for atoms at rest. Vzz is the tensor's principal value of largest size. A coupling is the size of eQVzz/h, for the isotope's tabulated quadrupole moment Q (Stone, IAEA, INDC(NDS)-0833, 2021).", "Spin–orbit coupling is left out, which can move the gradients at and beside Ta. In our tests it moved some heavy elements' by next to nothing, and Bi's in Bi₂Se₃ by over half."], "caution": "Some of these results are doubtful; see the notes after them.", "values": {"sites": {"Sc": {"Vzz_1e21_V_per_m2": -1.09, "asymmetry": 0.0, "Vzz_axis": "along c (along its bonds to Ag and Ta)", "isotope": "45Sc", "quadrupole_coupling_size_MHz": 5.82, "highest_NQR_line_MHz": 1.25}, "Ta": {"Vzz_1e21_V_per_m2": 19.6, "asymmetry": 0.0, "isotope": "181Ta", "quadrupole_coupling_size_MHz": 1506, "highest_NQR_line_MHz": 323}, "Ag": {"Vzz_1e21_V_per_m2": -5.82, "asymmetry": 0.0}}}, "structure": {"origin_choice": 2, "cell": {"a": 3.521, "c": 9.356}, "sites": [["Sc", "2c", 0.25, 0.25, 0.2419], ["Ta", "2c", 0.25, 0.25, 0.5632], ["Ag", "2c", 0.25, 0.25, 0.9174]], "relaxed_in": "r²SCAN", "starting_structure": "a calculated one from the Alexandria database"}, "ground_state": {"method": "r²SCAN", "program": "dft", "energy_above_hull_meV_per_atom": 94, "magnetic_order": "none"}, "notes_on_the_results": {"notes": ["At Ta and Ag, a coarser mesh of k-points may change the gradient by up to a quarter, or by 0.04 × 10²¹ V/m² where it is small."]}, "run_times": {"this_property": ["r²SCAN single point with electric field gradients (6 atoms, 3,468 k-points): 10 s on 16 vCPUs (AMD EPYC).", "r²SCAN single point with electric field gradients (6 atoms, 1,620 k-points): 19 s on 4 vCPUs (Intel Xeon).", "Together these used 3.9 vCPU-minutes."]}}